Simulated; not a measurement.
{"formula": "Tl3FeCl5", "space_group": "I422", "property": "phonon spectrum", "method": {"name": "harmonic phonons by finite displacements in r²SCAN+U+rVV10", "program": "Our DFT code for the forces and phonopy 4.13 for the interpolation, with our own scripts for the force constants and sums", "known_error": "In our tests of r²SCAN, 11 of 136 crystals with a measured structure had an imaginary mode, and in 7 crystals whose lowest mode was at 20i to 73i cm⁻¹, VASP's lay within 9 cm⁻¹ of it."}, "notes": ["The force constants are from frozen waves at 4 distinct wavevectors, on a superlattice that is at least 16 Å across.", "The LO–TO splitting is from Born charges and ε∞ found by perturbation theory in our DFT code with PBEsol+U, on the crystal as relaxed in PBEsol+U, with a U of 3.5 eV on Fe, so the longitudinal modes and the highest frequency are less sure than the rest.", "The optical frequencies at Γ are without the shift of the longitudinal modes.", "The zone's boundary is listed only where a wave doubles the cell.", "The dispersion's lines are in the reciprocal axes of the conventional cell, and run from Γ up to the wave that doubles the primitive cell. A point with * is interpolated, which is least sure for the lowest branches, and can make a real mode imaginary. At ζ = 0 the longitudinal modes have their shift for that direction.", "A negative frequency is an imaginary one.", "Wavevectors q are in the reciprocal axes of the conventional cell.", "The vibrations are calculated without spin–orbit coupling, which can shift them with such heavy atoms.", "The remaining notes are on the crystal's structure and ground state.", "In our tests on five chlorides and bromides, the gap in r²SCAN with a U was up to 1.5 eV too narrow.", "r²SCAN+U+rVV10 can choose the wrong magnetic order, or give one to a crystal that really has none.", "With a U, an order of the d orbitals can distort a crystal far more than it really does."], "caution": "Some of these results are doubtful; see the notes after them.", "values": {"has_imaginary_modes": true, "most_imaginary_frequency_cm-1": -30, "most_imaginary_at": "q = (0, 0, 1)", "highest_frequency_cm-1": 320, "optical_frequencies_at_gamma_cm-1": [-22, 12, 28, 28, 28, 33, 33, 37, 37, 39, 39, 41, 49, 49, 55, 58, 58, 58, 62, 64, 69, 69, 74, 74, 76, 80, 82, 89, 89, 100, 102, 102, 102, 108, 111, 111, 122, 129, 129, 133, 146, 151, 151, 275, 276, 279, 279, 293, 293, 304, 304], "highest_longitudinal_frequency_at_gamma_cm-1": 316, "frequencies_at_zone_boundary_cm-1": {"q = (0, 0, 1)": [-30, 20, 23, 23, 28, 29, 29, 36, 36, 38, 38, 42, 42, 42, 43, 47, 54, 61, 64, 67, 67, 71, 71, 75, 75, 75, 81, 83, 83, 84, 85, 87, 88, 98, 98, 103, 112, 112, 112, 122, 127, 127, 130, 151, 152, 152, 278, 278, 278, 280, 295, 305, 305, 320], "q = (1/2, 1/2, 0)": [-22, 14, 20, 26, 27, 32, 33, 33, 34, 36, 38, 39, 43, 44, 53, 54, 54, 56, 57, 58, 63, 67, 69, 73, 73, 74, 75, 76, 76, 80, 87, 89, 96, 98, 102, 102, 108, 111, 112, 116, 125, 128, 140, 147, 161, 163, 276, 276, 277, 284, 294, 303, 304, 309], "q = (1/2, 0, 1/2)": [-12, -11, 23, 25, 27, 28, 31, 33, 35, 36, 39, 40, 40, 42, 48, 50, 53, 55, 56, 58, 66, 67, 69, 70, 72, 74, 75, 75, 80, 87, 88, 91, 94, 97, 100, 108, 109, 109, 125, 127, 134, 136, 140, 145, 147, 150, 275, 276, 278, 287, 297, 299, 304, 312]}, "dispersion_cm-1": {"(ζ, 0, 0)": {"ζ = 0": [-22, 0, 0, 0, 12, 28, 28, 28, 33, 33, 37, 38, 39, 39, 41, 49, 49, 55, 58, 58, 62, 64, 67, 69, 74, 74, 76, 80, 82, 83, 89, 95, 100, 102, 102, 107, 108, 111, 122, 129, 129, 133, 141, 146, 151, 153, 275, 276, 279, 285, 293, 293, 304, 316], "ζ = 1/2*": [-24, 13, 23, 27, 28, 30, 32, 34, 35, 37, 38, 40, 41, 43, 44, 46, 54, 54, 56, 57, 65, 68, 70, 71, 72, 73, 75, 77, 82, 86, 87, 89, 95, 98, 98, 108, 110, 110, 123, 129, 132, 136, 140, 146, 148, 150, 275, 276, 280, 285, 294, 300, 307, 310], "ζ = 1": [-30, 20, 23, 23, 28, 29, 29, 36, 36, 38, 38, 42, 42, 42, 43, 47, 54, 61, 64, 67, 67, 71, 71, 75, 75, 75, 81, 83, 83, 84, 85, 87, 88, 98, 98, 103, 112, 112, 112, 122, 127, 127, 130, 151, 152, 152, 278, 278, 278, 280, 295, 305, 305, 320]}, "(ζ, ζ, 0)": {"ζ = 0": [-22, 0, 0, 0, 12, 28, 28, 28, 33, 33, 37, 38, 39, 39, 41, 49, 49, 55, 58, 58, 62, 64, 67, 69, 74, 74, 76, 80, 82, 83, 89, 95, 100, 102, 102, 107, 108, 111, 122, 129, 129, 133, 141, 146, 151, 153, 275, 276, 279, 285, 293, 293, 304, 316], "ζ = 1/4*": [-21, 13, 18, 22, 25, 28, 31, 33, 34, 34, 38, 38, 39, 42, 42, 47, 52, 54, 57, 59, 60, 66, 70, 71, 74, 74, 75, 79, 80, 82, 91, 92, 95, 98, 103, 107, 110, 112, 113, 127, 128, 136, 136, 144, 155, 160, 275, 276, 278, 285, 294, 297, 304, 313], "ζ = 1/2": [-22, 14, 20, 26, 27, 32, 33, 33, 34, 36, 38, 39, 43, 44, 53, 54, 54, 56, 57, 58, 63, 67, 69, 73, 73, 74, 75, 76, 76, 80, 87, 89, 96, 98, 102, 102, 108, 111, 112, 116, 125, 128, 140, 147, 161, 163, 276, 276, 277, 284, 294, 303, 304, 309]}, "(0, 0, ζ)": {"ζ = 0": [0, 0, 0, 10, 12, 28, 28, 28, 33, 33, 37, 37, 39, 39, 41, 49, 49, 55, 58, 58, 59, 63, 69, 69, 74, 74, 74, 76, 80, 89, 89, 100, 102, 102, 102, 105, 111, 111, 122, 123, 129, 129, 133, 146, 151, 151, 275, 276, 279, 279, 293, 304, 304, 312], "ζ = 1/2*": [-18, 16, 16, 17, 26, 28, 31, 32, 33, 36, 36, 38, 40, 41, 41, 43, 55, 55, 61, 61, 62, 70, 71, 72, 74, 75, 75, 78, 83, 85, 89, 96, 98, 98, 101, 104, 111, 112, 118, 123, 128, 128, 130, 148, 151, 152, 276, 276, 278, 281, 294, 303, 306, 316], "ζ = 1": [-30, 20, 23, 23, 28, 29, 29, 36, 36, 38, 38, 42, 42, 42, 43, 47, 54, 61, 64, 67, 67, 71, 71, 75, 75, 75, 81, 83, 83, 84, 85, 87, 88, 98, 98, 103, 112, 112, 112, 122, 127, 127, 130, 151, 152, 152, 278, 278, 278, 280, 295, 305, 305, 320]}}, "density_of_states": {"bin_width_cm-1": 20, "percent_of_modes": [2, 18, 14, 16, 11, 8, 8, 5, 0, 0, 0, 0, 0, 6, 4, 5, 0], "percent_imaginary": 2.2}, "mean_frequency_cm-1": null, "zero_point_energy_meV_per_atom": null, "vibrational_entropy_J_per_K_mol_atoms": null, "isochoric_heat_capacity_J_per_K_mol_atoms": null}, "structure": {"cell": {"a": 8.203, "c": 14.691}, "sites": [["Tl", "2a", 0, 0, 0], ["Tl", "2b", 0, 0, 0.5], ["Tl", "8j", 0.155, 0.655, 0.25], ["Fe", "4c", 0, 0.5, 0], ["Cl", "4e", 0, 0, 0.26], ["Cl", "16k", 0.152, 0.3368, 0.0961]], "relaxed_in": "r²SCAN+U+rVV10 (U = 2.5 eV on Fe)", "starting_structure": "a calculated one from the Materials Project"}, "ground_state": {"method": "r²SCAN+U+rVV10", "program": "our DFT code", "energy_above_hull_meV_per_atom": 27, "magnetic_order": "antiferromagnetic"}, "notes_on_the_results": {"notes": ["There are imaginary modes at 4 of the 4 wavevectors that were calculated. The lowest calculated mode is 30i cm⁻¹ at the zone-boundary point q = (0, 0, 1). It has 61% of its kinetic energy on Tl and 39% on Cl, and moves the atoms mostly along c. Cl moves furthest. So the crystal would distort at 0 K, unless zero-point motion prevents it. Heat can make such a structure stable, which harmonic phonons can't show.", "The sums over the modes don't count as values, since they need every mode to be real. With every imaginary mode, which is 2.2% of all, taken as a real one of the same size, the sums over the zone give a mean frequency of 106 cm⁻¹, a zero-point energy of 19.6 meV per atom, and at 298 K an entropy of 49.8 and a heat capacity of 24.1 J/(K·mol of atoms). The lowest gap in the spectrum runs from 163 to 275 cm⁻¹.", "The forces are those of its calculated antiferromagnetic order at 0 K.", "Its d or f orbitals are ordered, and how its modes split depends on which of their states the search found.", "The remaining notes are on the crystal's structure and ground state.", "The crystal's relaxation began in space group I4/mcm with 18 atoms in the primitive cell, and didn't keep that symmetry."]}, "run_times": {"this_property": ["Our DFT code, r²SCAN+U+rVV10 single point, 70 runs (spin-polarised): from 27 s (18 atoms, 4×4×4 k-mesh) to 2.4 min (36 atoms, 32 k-points) on 16 vCPUs, summing to 2.0 h.", "Our DFT code, PBEsol+U single point, 4 runs (18 atoms, 16 k-points, spin-polarised): from 11 s (light settings) to 22 s on 4 vCPUs (AMD EPYC), summing to 61 s.", "Our DFT code, PBEsol+U search for the lowest filling of the orbitals, 2 runs (18 atoms, 9 k-points, spin-polarised, light settings): 20 to 87 s each on 4 vCPUs (AMD EPYC).", "Our DFT code, PBEsol+U relaxation (18 atoms, 16 k-points, spin-polarised, 7 steps): 45 s on 4 vCPUs (AMD EPYC).", "Our DFT code, PBEsol+U relaxation (18 atoms, 75 k-points, spin-polarised, 2 steps): 18 s on 16 vCPUs (AMD EPYC).", "Our DFT code, PBEsol+U single point with band energies, 4 runs (18 atoms, 75 k-points, spin-polarised): from 16 s (bands at 15 k-points) to 23 s (bands at 37 k-points) on 16 vCPUs (AMD EPYC), summing to 78 s.", "Our DFT code, PBEsol+U DFPT permittivity and Born charges with their ground state (18 atoms, 32 k-points, 32-point k-mesh for the field's response in a reduced basis, spin-polarised): 3.8 min on 16 vCPUs (AMD EPYC).", "phonopy, phonon spectrum and thermal properties from given force constants (18 atoms): 5 s on 4 vCPUs (AMD EPYC).", "phonopy, phonon density of states from given force constants (18 atoms): 3 s on 4 vCPUs (AMD EPYC).", "phonopy, phonon dispersion from given force constants (18 atoms): 1 s on 4 vCPUs (AMD EPYC).", "Together these used 34 vCPU-hours."]}}